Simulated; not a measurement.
{"formula": "Rh", "space_group": "Fm-3m", "property": "relaxed structure and ground state", "method": {"name": "revPBE+D3", "program": "dft", "in_general": "The crystal is relaxed with density functional theory in a plane-wave PAW code, using revPBE+D3, with spin. That is revPBE, a GGA functional, with the D3(BJ) correction for dispersion forces. DFT starts from a learned potential's guess (PET-MAD or PET-OMat) where that lies near the starting structure, and from the starting structure too where the guess goes far. A few collinear magnetic orders are tried wherever a moment survives, and the relaxation keeps the starting symmetry unless such an order lowers it. All this is at 0 K, for perfectly ordered crystals, without zero-point energy, spin–orbit coupling or a Hubbard U."}, "values": {"volume_Å3_per_atom": 13.46, "density_g_per_cm3": 12.7, "formation_energy_eV_per_atom": 0.0, "band_gap_eV": 0.0, "magnetic_order": "none"}, "structure": {"cell": {"a": 3.776}, "sites": [["Rh", "4a", 0, 0, 0]], "relaxed_in": "revPBE+D3", "starting_structure": "a measured one from the Crystallography Open Database", "before_relaxation": {"space_group": "Fm-3m", "cell": {"a": 3.803}, "sites": [["Rh", "4a", 0, 0, 0]]}}, "measured": ["Measured at an unlisted temperature: a = 3.803 Å (Wyckoff, Crystal Structures, volume 1, 1963; COD 9008482). The relaxed volume is 2.1% smaller."], "notes_on_the_results": {"notes": ["Relaxed Rh: space group Fm-3m, 1 atom in the primitive cell, 13.46 Å³ per atom, 12.70 g/cm³", "Neighbours: Rh has 12 Rh at 2.67 Å [cuboctahedron].", "Formation energy: 0.000 eV per atom, from fcc Rh (space group Fm-3m).", "Magnetism: no moments. No lower state came from starting with parallel or opposed spins.", "Band gap (revPBE+D3): none, so it is a metal. The density of states at the Fermi level, averaged over about 0.1 eV, is 1.26 per eV per atom."]}, "run_times": {"this_calculation": ["revPBE+D3 single point, 5 runs: from 1 s (1 atom, 9×9×9 k-mesh, spin-polarised) to 7 s (2 atoms, 2,048 k-points, spin-polarised, light settings) on 4 vCPUs, summing to 15 s.", "revPBE+D3 relaxation, 2 runs (1 atom): 3 s (19×19×19 k-mesh, 5 steps) and 5 s (25×25×25 k-mesh, 2 steps) on 4 vCPUs (AMD EPYC).", "revPBE+D3 single point with band energies (1 atom, 15×15×15 k-mesh, bands at 413 k-points): 2 s on 4 vCPUs (Intel Xeon).", "s-dftd3, D3 dispersion energies at several volumes (1 atom): 1 s on 4 vCPUs (Intel Xeon).", "Together these used 1.7 vCPU-minutes."]}}